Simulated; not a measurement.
{"formula": "ZrCoSi", "space_group": "Pnma", "property": "electric field gradients and quadrupole couplings", "method": {"name": "r²SCAN", "program": "dft", "known_error": "In our tests on 74 crystals, none a known magnet or with a U, 83 quadrupole couplings lay typically 10% from the measured ones, but small ones can be far off, and in four salts with nearly degenerate d orbitals Fe's Mössbauer splittings were mostly 1.6 to 3 times too large."}, "notes": ["The gradients are for atoms at rest. Vzz is the tensor's principal value of largest size. A coupling is the size of eQVzz/h, for the isotope's tabulated quadrupole moment Q (Stone, IAEA, INDC(NDS)-0833, 2021).", "The gradients are those of the magnetic state, whose order, uneven filling of the orbitals or slight distortion can give a site a gradient or an asymmetry that the structure's symmetry forbids. Where it makes a site's atoms differ, the largest is given. An NQR line leaves out the hyperfine field of that order, which would split it.", "The remaining notes are on the crystal's structure and ground state.", "r²SCAN can give a metal moments that are too large, or that the real one lacks, and can choose the wrong order."], "caution": "Some of these results are doubtful; see the notes after them.", "values": {"sites": {"Zr": {"Vzz_1e21_V_per_m2": -3.9, "asymmetry": 0.14, "isotope": "91Zr", "quadrupole_coupling_size_MHz": 16.6, "highest_NQR_line_MHz": 4.96}, "Co": {"Vzz_1e21_V_per_m2": 3.75, "asymmetry": 0.82, "Vzz_axis": "at 87° to its shortest bond (to Si)", "isotope": "59Co", "quadrupole_coupling_size_MHz": 38.1, "highest_NQR_line_MHz": 7.56}, "Si": {"Vzz_1e21_V_per_m2": 1.57, "asymmetry": 0.97}}}, "structure": {"cell": {"a": 6.448, "b": 3.896, "c": 7.056}, "sites": [["Zr", "4c", 0.0013, 0.25, 0.1955], ["Co", "4c", 0.1495, 0.25, 0.5658], ["Si", "4c", 0.2854, 0.25, 0.8948]], "relaxed_in": "r²SCAN", "starting_structure": "a calculated one from the Materials Project"}, "ground_state": {"method": "r²SCAN", "program": "dft", "energy_above_hull_meV_per_atom": 0, "magnetic_order": "ferromagnetic", "kind_of_order_is_decided_in_this_method": false}, "notes_on_the_results": {"notes": ["By Löwdin's projections, Co's d orbitals hold 7.92 electrons, and dxy + dx²−y² − (dxz + dyz)/2 − dz² is +0.07, with z along the axis of Vzz. These counts move charge from anions to cations, so they compare only between sites with like neighbours, and to about 0.03 electron. A positive imbalance makes Vzz more positive, but uneven p orbitals, which aren't counted, often outweigh it.", "At Zr and Si, a coarser mesh of k-points may change the gradient by up to a quarter, or by 0.04 × 10²¹ V/m² where it is small.", "Where the asymmetry is near 1, Vzz's sign and axis say little.", "The remaining notes are on the crystal's structure and ground state.", "The magnetic order is undecided, since the lowest states are too close to rank with confidence."]}, "run_times": {"this_property": ["r²SCAN single point with electric field gradients, 2 runs (12 atoms, spin-polarised): 25 s (540 k-points) and 43 s (1,078 k-points) on 16 vCPUs (AMD EPYC).", "r²SCAN single point (12 atoms, 560 k-points, spin-polarised): 29 s on 16 vCPUs (AMD EPYC).", "Together these used 26 vCPU-minutes."]}}